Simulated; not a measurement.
{"formula": "BaSrMg2F8", "space_group": "I-4", "property": "second-order optical susceptibility", "method": {"name": "r²SCAN perturbation theory to third order, for the electrons at low frequency with the ions held", "program": "The DFT code, with our own scripts for the figures over directions", "known_error": "In our tests on 17 crystals with gaps over 1.5 eV in r²SCAN, a main entry was typically 15% from the one measured with infrared light and at worst 3 times it, in NaNO₂, and small entries were far rougher."}, "notes": ["The response has local fields but no excitons, and keeps r²SCAN's own gap, which is about 7.5 eV on its k-mesh, though a mesh can miss the band edges.", "d is half of χ⁽²⁾, in Voigt's notation with x, y and z along a, b and c. Symmetry, and Kleinman's at low frequency, gives the entries that aren't listed, and all change sign in the inverted crystal.", "A powder's d is Kurtz and Perry's root mean square over orientations, which ignores phase matching. The largest d is a size, without its sign.", "Miller's ratio is the powder's d over the cube of the mean linear susceptibility.", "The remaining notes are on the crystal's structure and ground state.", "The gap of a halide in r²SCAN is typically 25 to 35% too narrow, by our tests."], "values": {"powder_d_pm_per_V": 0.02, "largest_d_with_pump_and_harmonic_polarised_alike_pm_per_V": 0.03, "light_polarised_for_that_d": "at θ = 55° from z and φ = 8° from x", "d_pm_per_V": {"d31": -0.02, "d14": -0.01}, "refractive_indices_for_light_polarised": {"across c": 1.439, "along c": 1.447}, "miller_ratio_pm_per_V": 0.017}, "structure": {"cell": {"a": 5.538, "c": 11.938}, "sites": [["Ba", "2a", 0, 0, 0], ["Sr", "2c", 0, 0.5, 0.25], ["Mg", "2b", 0, 0, 0.5], ["Mg", "2d", 0, 0.5, 0.75], ["F", "8g", 0.1442, 0.2478, 0.4137], ["F", "8g", 0.1668, 0.744, 0.8289]], "relaxed_in": "r²SCAN", "starting_structure": "a calculated one from the Alexandria database"}, "ground_state": {"method": "r²SCAN", "program": "dft", "energy_above_hull_meV_per_atom": 88, "magnetic_order": "none"}, "run_times": {"this_property": ["r²SCAN DFPT Raman tensors and χ⁽²⁾ with their ground state (12 atoms, 3×3×3 k-mesh, 4×4×4 k-mesh for the density and further k-points of its own for the field's response): 25 s on 16 vCPUs (Intel Xeon)."]}}